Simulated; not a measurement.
{"formula": "Sn4As3", "space_group": "R-3m", "property": "relaxed structure and ground state", "method": {"name": "optB88-vdW", "program": "VASP 6.6.1", "in_general": "The crystal is relaxed with density functional theory in VASP, a plane-wave PAW code, using optB88-vdW, a nonlocal van der Waals functional, with spin. DFT starts from a learned potential's guess (PET-MAD or PET-OMat) where that lies near the starting structure, and from the starting structure too where the guess goes far. A few collinear magnetic orders are tried wherever a moment survives, and the relaxation keeps the starting symmetry unless such an order lowers it. All this is at 0 K, for perfectly ordered crystals, without zero-point energy, spin–orbit coupling or a Hubbard U. VASP gives the energies, forces and stresses, and our own optimiser moves the atoms and the cell, with the stress corrected for the finite cutoff."}, "values": {"volume_Å3_per_atom": 26.21, "density_g_per_cm3": 6.33, "formation_energy_eV_per_atom": -0.095, "band_gap_eV": 0.0, "magnetic_order": "none"}, "structure": {"cell": {"a": 4.152, "c": 36.858}, "sites": [["Sn", "6c", 0, 0, 0.135], ["Sn", "6c", 0, 0, 0.2893], ["As", "3a", 0, 0, 0], ["As", "6c", 0, 0, 0.4298]], "relaxed_in": "optB88-vdW", "starting_structure": "a calculated one from the Materials Project", "before_relaxation": {"space_group": "R-3m", "cell": {"a": 4.113, "c": 36.492}, "sites": [["Sn", "6c", 0, 0, 0.1352], ["Sn", "6c", 0, 0, 0.2891], ["As", "3a", 0, 0, 0], ["As", "6c", 0, 0, 0.43]]}}, "measured": ["Measured at an unlisted temperature: a = 4.083 Å and c = 36.002 Å (Philosophical Magazine, Serie 7 20, 913, 1935; COD 1010003). Cells that old were often given in kX units, and so may be 0.2% too short. The relaxed volume is 5.9% larger. Only the cell is compared, since that entry's coordinates are uncertain."], "notes_on_the_results": {"notes": ["Relaxed Sn₄As₃: space group R-3m, 7 atoms in the primitive cell, 26.21 Å³ per atom, 6.33 g/cm³", "Neighbours: Sn1 has 3 As at 2.79 Å and 3 Sn at 3.34 Å. Sn2 has 6 As (3 at 2.90 and 3 at 3.08 Å) [SnAs₆ octahedron, angles 85 to 92°]. As1 has 6 Sn at 2.90 Å. As2 has 6 Sn (3 at 2.79 and 3 at 3.08 Å).", "The strongest bonds, judged by their lengths, form layers, and the shortest contact between those is Sn–Sn at 3.34 Å.", "Formation energy: −0.095 eV per atom, from grey Sn (space group Fd-3m) and grey As (space group R-3m).", "Magnetism: no moments survive from a start with parallel spins.", "Band gap (optB88-vdW): none, so it is a metal. The density of states at the Fermi level, averaged over about 0.1 eV, is 0.29 per eV per atom."]}, "run_times": {"this_calculation": ["The learned potential PET-MAD, first guess at the structure, which DFT may not use (7 atoms): 8 s on 4 vCPUs (AMD EPYC).", "VASP, optB88-vdW single point (7 atoms, 49 k-points, spin-polarised, light settings): 42 s on 16 vCPUs (AMD EPYC).", "The learned potential PET-OMat, finite-difference Hessian to precondition DFT's relaxation, 2 runs (7 atoms): 10 to 12 s each on 4 vCPUs (AMD EPYC).", "VASP, optB88-vdW relaxation, 2 runs (7 atoms, 6 steps): 3.8 min (98 k-points) and 6.1 min (338 k-points) on 16 vCPUs (AMD EPYC).", "VASP, optB88-vdW single point with band energies (7 atoms, 338 k-points, bands at 88 k-points): 1.7 min on 16 vCPUs (AMD EPYC).", "Together these used 3.3 vCPU-hours."]}}